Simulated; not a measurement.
{"material": "amorphous SiO₂/largely crystalline HfO₂ with an oxide layer of 75% Ge and 25% Dy", "family": "dipole layers between amorphous silica and largely crystalline hafnia", "design": {"dopant": "Dy", "codopant": "Ge", "share": 75}, "added_cations_1e14_per_cm2": {"Dy": 1.81, "Ge": 5.44}, "method": "Learned potentials made this structure. NEP89 quenched the two films, and PET-MAD relaxed them, and then, with every mass set to 25 u, melted the middle of the stack at 5000 K, held it at 3200 K for 4.5 ps, cooled it to 1400 K in 9 ps and then to 100 K, and relaxed it. r²SCAN in our DFT code at 500 eV (PAW, Γ point, dipole correction) then relaxed it for up to 12 steps, towards 0.12 eV/Å. Atoms tagged 0 stayed where the potentials put them, and those tagged 2 moved as one body. The undoped stacks' and crystalline oxides' values were calculated beforehand in our DFT code, with the same PAW files. A threshold shift is the vacuum step of a blank, which is the same stack with a layer of HfO₂, less this stack's. The learned potential is poor for open 4f shells, so it melted Y in place of Dy, and only the DFT relaxation tells the two apart. There Dy is trivalent, with its 4f electrons held in the core, so their levels are left out of the gap.", "check_against_measurements": "This method missed its check: for six elements, differences between mean shifts were 0.32 V off, where 0.25 was allowed and predicting no change gives 0.44. That supports a large change's direction, and not its size. The other quantities are unchecked. Measured with Dy alone, in other stacks: about −0.25 V from a 1 nm cap, of which an unknown share reached the interface (Van Elshocht et al., Journal of Vacuum Science and Technology B 27, 209, 2009). No measured shift was compared for Ge.", "limits": "There is no silicon channel, gate metal or fixed charge, and the layer was put at the interface by hand. The potentials have no explicit long-range electrostatics. PET-MAD's energies favour large dipoles more than r²SCAN's do, so it probably exaggerates differences between layers. The slab's free faces can set its gap. The melt's height is fixed by an assumed volume for each oxide, which the added thickness mostly repeats.", "note": "This is one small glass. Its step scatters from glass to glass by 0.6 to 1.2 V, depending on the layer, so only the mean of many is a prediction. A state's shares are as our DFT code divides it among the atoms, and another division would give other shares.", "caution": "Some of these results are doubtful; see the notes after them.", "zero_of_the_shifts": "The blank only adds HfO₂ to HfO₂, which should shift nothing, yet its vacuum step lies 0.26 ± 0.05 V from that of the stack with no layer, for an unknown cause. So the zero of these shifts is unsure by about that much, and those from the blank were mostly more negative than the measured ones. This layer's mean shift is negative from the blank and positive from the stack with no layer, so the calculation doesn't show which way it moves a threshold.", "threshold_shift_of_all_cells_V": {"mean": -0.14, "standard_error": 0.072, "cells": 127, "mean_from_the_stack_with_no_layer": 0.128}, "r2SCAN": {"vacuum_step_hafnia_less_silica_eV": -1.528, "slab_gap_eV": 4.018, "highest_filled_state_shares": {"O": 0.95, "Si": 0.01, "Hf": 0.03, "Ge": 0.01, "Dy": 0.0}, "lowest_empty_state_shares": {"O": 0.39, "Si": 0.0, "Hf": 0.61, "Ge": 0.0, "Dy": 0.0}, "threshold_shift_V": -0.294, "largest_force_left_eV_per_angstrom": 0.106, "dopants": {"Dy": {"effective_coordination_number": 5.37, "oxygen_bond_angstrom": 2.275, "share_of_its_oxygens_on_Si": 0.46, "share_of_its_oxygens_on_Hf": 0.62}, "Ge": {"effective_coordination_number": 3.93, "oxygen_bond_angstrom": 1.749, "share_of_its_oxygens_on_Si": 0.52, "share_of_its_oxygens_on_Hf": 0.35}}, "Si_O_Si_bridges": 39, "oxygens_on_one_Si": 18, "O_O_bonds": 0}, "structure_from_the_learned_potentials": {"cell_angstrom": [10.5, 10.5, 29.0], "elements": "O O Si O O O O O O Si Si Si Si O O Si O Si O O O Si Si O O Si O O Si O O O O Si O Si Si O O Si O O O O O O O O Si O O O Si O O O O Si Si Si Si O Si Si O O O O O Si O O Hf O O Hf O Hf Hf O O O Hf Hf O O Hf O Hf O Hf O O O Hf O Hf O O O O O Hf O O O O O O O O O O O O O O O O Hf O O Hf Hf O O O Hf O O Hf Hf O O O Hf O O Hf Hf O Hf Hf Hf O O O O O Ge Ge Dy O O O O O O O Ge Ge Ge Dy O O Ge O", "tags": "11001001010010001110111011101010100111100110100101100101011000010011101021212121212121112222221211111221222211121111211111121122221122221221212211111111111111111111111", "positions_angstrom": [[0.773, 5.22, 11.6], [4.574, 8.477, 9.9], [0.344, 5.976, 6.152], [9.718, 9.804, 5.341], [10.386, 3.042, 10.271], [4.152, 6.838, 7.839], [7.251, 0.693, 5.225], [7.678, 4.538, 11.486], [0.529, 8.757, 7.459], [6.945, 1.13, 10.757], [0.458, 9.596, 8.832], [3.5, 6.407, 6.412], [4.446, 8.507, 16.336], [6.832, 5.11, 6.702], [0.654, 3.058, 7.884], [5.507, 4.121, 6.571], [7.142, 10.416, 9.676], [9.306, 8.327, 11.203], [7.748, 5.539, 9.048], [6.113, 8.684, 7.845], [0.082, 7.724, 11.999], [4.802, 2.611, 9.327], [7.367, 5.84, 10.586], [4.323, 5.068, 5.955], [8.596, 9.472, 12.083], [2.873, 0.5, 10.044], [4.007, 3.346, 10.571], [5.189, 3.599, 8.079], [0.659, 2.127, 9.168], [5.562, 2.706, 5.699], [5.808, 6.314, 10.761], [8.28, 10.356, 7.428], [8.171, 1.898, 11.481], [6.818, 10.139, 8.111], [4.544, 0.043, 5.309], [0.409, 6.327, 12.756], [8.209, 3.264, 12.364], [6.25, 2.308, 9.945], [9.849, 9.002, 9.814], [5.759, 1.071, 5.862], [3.595, 9.379, 7.459], [3.416, 8.38, 15.106], [3.688, 7.47, 12.144], [9.48, 6.137, 7.082], [6.049, 8.342, 12.337], [8.721, 3.647, 7.432], [3.735, 7.748, 5.45], [1.969, 9.671, 9.693], [0.486, 8.895, 5.825], [1.936, 1.835, 10.051], [8.302, 7.106, 10.946], [1.92, 6.02, 6.63], [4.563, 8.34, 8.263], [9.796, 3.395, 12.711], [1.916, 9.595, 5.38], [9.717, 5.827, 13.686], [0.292, 7.362, 5.256], [5.052, 7.675, 11.266], [10.226, 1.521, 15.488], [8.717, 0.44, 5.957], [3.476, 9.358, 5.831], [0.119, 4.393, 5.673], [10.071, 3.192, 6.668], [0.489, 3.624, 11.675], [9.642, 1.796, 5.955], [0.574, 0.648, 8.455], [3.435, 0.673, 11.573], [4.041, 1.152, 9.068], [7.684, 3.349, 13.88], [8.234, 5.179, 7.569], [6.148, 0.49, 11.999], [5.866, 0.78, 7.458], [6.587, 5.851, 22.248], [8.695, 8.729, 17.562], [4.838, 6.964, 21.957], [7.725, 5.143, 18.891], [6.586, 4.478, 23.72], [4.666, 3.565, 19.783], [1.34, 3.187, 23.348], [8.531, 4.099, 17.169], [3.089, 4.478, 23.719], [7.695, 0.44, 18.881], [8.338, 8.437, 23.344], [3.063, 0.514, 17.822], [1.341, 9.692, 21.762], [3.308, 7.964, 20.181], [8.36, 2.197, 18.229], [9.568, 5.704, 19.209], [3.087, 5.851, 22.246], [3.088, 9.728, 23.72], [10.088, 0.604, 22.244], [10.088, 4.48, 23.721], [3.088, 2.037, 23.775], [6.588, 7.287, 23.773], [1.707, 8.973, 19.834], [1.34, 4.442, 21.764], [0.037, 7.877, 17.277], [10.095, 3.101, 18.963], [1.349, 0.912, 15.467], [1.448, 6.433, 17.998], [6.776, 1.883, 16.748], [8.336, 4.442, 21.766], [8.338, 3.187, 23.348], [4.678, 1.65, 18.715], [10.088, 2.039, 23.772], [3.087, 7.286, 23.771], [4.838, 1.716, 21.958], [10.088, 7.29, 23.772], [9.909, 6.111, 16.406], [3.808, 1.842, 16.224], [9.263, 1.092, 16.698], [8.336, 9.692, 21.76], [7.258, 5.776, 15.023], [10.347, 8.308, 19.454], [2.848, 3.073, 20.106], [4.814, 4.0, 17.721], [8.338, 6.966, 21.957], [1.62, 1.8, 17.888], [6.393, 5.829, 20.231], [8.831, 4.631, 14.964], [1.981, 4.291, 16.721], [6.977, 3.292, 19.31], [0.141, 4.786, 17.694], [6.588, 0.601, 22.248], [2.634, 0.357, 19.918], [4.424, 5.73, 15.775], [10.087, 9.73, 23.714], [1.339, 8.437, 23.344], [4.838, 9.689, 21.763], [1.34, 1.718, 21.957], [8.517, 9.29, 19.565], [1.142, 2.035, 19.74], [4.839, 4.44, 21.762], [6.589, 2.037, 23.774], [6.589, 9.728, 23.719], [4.839, 8.435, 23.347], [10.227, 0.535, 20.157], [8.338, 1.718, 21.957], [3.088, 0.601, 22.248], [3.304, 5.573, 17.47], [1.338, 6.967, 21.956], [5.1, 7.316, 19.539], [10.087, 5.852, 22.248], [4.839, 3.186, 23.346], [1.748, 2.915, 12.449], [4.717, 9.978, 16.926], [1.709, 6.599, 13.722], [3.907, 5.491, 19.444], [9.882, 0.581, 14.16], [0.749, 9.975, 14.457], [5.181, 2.37, 17.144], [2.412, 2.957, 14.954], [7.165, 10.042, 14.477], [0.328, 8.692, 15.507], [6.698, 8.481, 19.679], [1.822, 9.354, 17.848], [6.476, 6.274, 17.778], [4.04, 2.775, 13.543], [4.092, 7.564, 17.639], [2.763, 7.97, 13.522], [6.053, 6.296, 16.06], [3.446, 2.423, 11.986], [7.196, 10.075, 16.527], [1.863, 9.476, 13.231], [5.948, 8.068, 15.862], [7.014, 9.71, 12.831], [10.424, 3.127, 15.395]]}, "structure_after_r2SCAN": {"cell_angstrom": [10.5, 10.5, 29.0], "elements": "O O Si O O O O O O Si Si Si Si O O Si O Si O O O Si Si O O Si O O Si O O O O Si O Si Si O O Si O O O O O O O O Si O O O Si O O O O Si Si Si Si O Si Si O O O O O Si O O Hf O O Hf O Hf Hf O O O Hf Hf O O Hf O Hf O Hf O O O Hf O Hf O O O O O Hf O O O O O O O O O O O O O O O O Hf O O Hf Hf O O O Hf O O Hf Hf O O O Hf O O Hf Hf O Hf Hf Hf O O O O O Ge Ge Dy O O O O O O O Ge Ge Ge Dy O O Ge O", "tags": "11001001010010001110111011101010100111100110100101100101011000010011101021212121212121112222221211111221222211121111211111121122221122221221212211111111111111111111111", "positions_angstrom": [[0.707, 5.197, 11.534], [4.552, 8.459, 9.894], [0.344, 5.976, 6.152], [9.718, 9.804, 5.341], [10.368, 2.964, 10.275], [4.152, 6.838, 7.839], [7.251, 0.693, 5.225], [7.646, 4.493, 11.485], [0.529, 8.757, 7.459], [6.953, 1.112, 10.731], [0.458, 9.596, 8.832], [3.5, 6.407, 6.412], [4.426, 8.328, 16.266], [6.832, 5.11, 6.702], [0.654, 3.058, 7.884], [5.507, 4.121, 6.571], [7.144, 10.386, 9.672], [9.285, 8.297, 11.169], [7.763, 5.502, 9.052], [6.113, 8.684, 7.845], [0.061, 7.711, 11.977], [4.841, 2.602, 9.335], [7.36, 5.798, 10.581], [4.323, 5.068, 5.955], [8.551, 9.445, 12.012], [2.883, 0.517, 10.055], [4.08, 3.337, 10.598], [5.189, 3.599, 8.079], [0.672, 2.118, 9.154], [5.562, 2.706, 5.699], [5.806, 6.277, 10.718], [8.28, 10.356, 7.428], [8.192, 1.849, 11.454], [6.818, 10.139, 8.111], [4.544, 0.043, 5.309], [0.362, 6.294, 12.706], [8.189, 3.207, 12.337], [6.313, 2.307, 9.897], [9.844, 8.972, 9.788], [5.759, 1.071, 5.862], [3.595, 9.379, 7.459], [3.369, 8.248, 15.06], [3.685, 7.342, 12.104], [9.48, 6.137, 7.082], [6.003, 8.322, 12.294], [8.721, 3.647, 7.432], [3.735, 7.748, 5.45], [1.962, 9.694, 9.704], [0.486, 8.895, 5.825], [2.003, 1.891, 9.963], [8.301, 7.057, 10.941], [1.92, 6.02, 6.63], [4.563, 8.34, 8.263], [9.772, 3.387, 12.696], [1.916, 9.595, 5.38], [9.669, 5.81, 13.636], [0.292, 7.362, 5.256], [5.032, 7.62, 11.23], [10.153, 1.394, 15.303], [8.717, 0.44, 5.957], [3.476, 9.358, 5.831], [0.119, 4.393, 5.673], [10.071, 3.192, 6.668], [0.466, 3.599, 11.654], [9.642, 1.796, 5.955], [0.574, 0.648, 8.455], [3.373, 0.692, 11.602], [4.114, 1.114, 9.126], [7.668, 3.217, 13.853], [8.234, 5.179, 7.569], [6.12, 0.494, 11.962], [5.866, 0.78, 7.458], [6.527, 5.538, 22.12], [8.69, 8.592, 17.409], [4.778, 6.652, 21.829], [7.675, 4.946, 18.797], [6.526, 4.165, 23.592], [4.605, 3.343, 19.639], [1.28, 2.875, 23.22], [8.521, 3.97, 17.078], [3.029, 4.166, 23.591], [7.678, 0.26, 18.733], [8.279, 8.125, 23.216], [3.046, 0.283, 17.75], [1.281, 9.38, 21.633], [3.251, 7.726, 20.092], [8.312, 2.019, 18.055], [9.532, 5.435, 19.239], [3.027, 5.538, 22.117], [3.028, 9.415, 23.592], [10.028, 0.292, 22.116], [10.028, 4.168, 23.593], [3.029, 1.725, 23.647], [6.529, 6.974, 23.645], [1.652, 8.699, 19.691], [1.28, 4.129, 21.636], [0.026, 7.764, 17.102], [10.066, 2.857, 18.818], [1.267, 0.784, 15.306], [1.409, 6.302, 17.912], [6.716, 1.712, 16.613], [8.277, 4.13, 21.637], [8.279, 2.874, 23.22], [4.66, 1.445, 18.606], [10.028, 1.726, 23.644], [3.028, 6.974, 23.642], [4.778, 1.403, 21.829], [10.028, 6.977, 23.644], [9.889, 5.961, 16.347], [3.728, 1.601, 16.139], [9.189, 0.944, 16.504], [8.277, 9.379, 21.632], [7.215, 5.608, 14.941], [10.286, 8.071, 19.298], [2.785, 2.832, 19.952], [4.719, 3.79, 17.579], [8.278, 6.654, 21.828], [1.555, 1.501, 17.781], [6.327, 5.588, 20.119], [8.835, 4.533, 14.883], [1.917, 4.095, 16.723], [6.926, 3.1, 19.15], [0.099, 4.645, 17.668], [6.528, 0.289, 22.119], [2.595, 0.087, 19.819], [4.345, 5.58, 15.682], [10.028, 9.418, 23.586], [1.28, 8.125, 23.216], [4.778, 9.376, 21.635], [1.28, 1.406, 21.829], [8.502, 9.105, 19.412], [1.082, 1.784, 19.62], [4.779, 4.127, 21.634], [6.529, 1.724, 23.645], [6.529, 9.416, 23.591], [4.779, 8.122, 23.218], [10.173, 0.251, 20.03], [8.278, 1.405, 21.828], [3.028, 0.289, 22.12], [3.249, 5.411, 17.386], [1.278, 6.654, 21.827], [5.064, 7.111, 19.464], [10.027, 5.54, 22.12], [4.779, 2.874, 23.218], [1.736, 2.913, 12.413], [4.717, 9.793, 16.857], [1.678, 6.506, 13.658], [3.849, 5.277, 19.348], [9.841, 0.49, 13.945], [0.693, 9.869, 14.272], [5.116, 2.166, 17.014], [2.347, 2.805, 14.947], [7.139, 9.96, 14.409], [0.258, 8.583, 15.319], [6.677, 8.267, 19.519], [1.787, 9.124, 17.71], [6.417, 6.051, 17.671], [4.012, 2.784, 13.57], [4.074, 7.397, 17.575], [2.747, 7.864, 13.461], [5.989, 6.11, 15.958], [3.459, 2.439, 12.001], [7.13, 9.894, 16.448], [1.897, 9.384, 13.129], [5.916, 7.886, 15.77], [6.975, 9.683, 12.763], [10.386, 2.997, 15.286]]}, "notes_on_the_results": {"known_limit": "Where our DFT code holds a lanthanide's 4f shell in the core, it uses pslibrary's PAW files with an added f projector. That projector was set by agreement with VASP, so a repeat in VASP isn't wholly independent. "}, "run_times": ["melt and quench of 2 cells with the learned potential PET-MAD, 64 runs (167 atoms): 2,056 to 4,812 s each on 4 vCPUs (AMD EPYC, Intel Xeon).", "r²SCAN relaxation in our DFT code, 127 runs (167 atoms): 103 to 2,742 s each on 16 vCPUs (AMD EPYC, Intel Xeon).", "HSE06 single point in our DFT code, 4 runs (167 atoms): 572 to 2,752 s each on 16 vCPUs (AMD EPYC, Intel Xeon)."]}